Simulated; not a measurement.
{"formula": "Li16Ta2ON8", "space_group": "R-3", "property": "band gap under pressure", "method": {"name": "r²SCAN, from cells of slightly less and more volume with the shape and atoms relaxed, at 0 K", "program": "dft", "known_error": "In our tests of r²SCAN on nine mostly stiff crystals without moments, the gap's dE/d ln V was on average 1.0 eV from the measured one and its dE/dP 7 meV per GPa, though a soft crystal's error per GPa can be many times that."}, "notes": ["The slopes leave out spin–orbit coupling, which can change them.", "The remaining notes are on the crystal's structure and ground state.", "The gap in r²SCAN is typically 20 to 30% too narrow, by our tests."], "caution": "Some of these results are doubtful; see the notes after them.", "structure": {"cell": {"a": 5.939, "c": 25.298}, "sites": [["Li", "6c", 0, 0, 0.0775], ["Li", "6c", 0, 0, 0.4174], ["Li", "18f", 0.0076, 0.3676, 0.3097], ["Li", "18f", 0.0239, 0.3898, 0.8085], ["Ta", "6c", 0, 0, 0.2494], ["O", "3a", 0, 0, 0], ["N", "6c", 0, 0, 0.3265], ["N", "18f", 0.0011, 0.3119, 0.2246]], "relaxed_in": "r²SCAN", "starting_structure": "a calculated one from the Materials Project"}, "values": {"gap_slope_with_pressure_meV_per_GPa": 7.5, "gap_slope_with_log_volume_eV": -0.65, "least_direct_gap_slope_with_log_volume_eV": -0.75, "hydrostatic_bulk_modulus_GPa": 87.6}, "ground_state": {"method": "r²SCAN", "program": "dft", "energy_above_hull_meV_per_atom": 0, "band_gap_eV": 3.95, "band_gap_with_spin_orbit_eV": 3.94, "magnetic_order": "none"}, "notes_on_the_results": {"notes": ["With 2% less and more volume (steps of 0.02 in ln V), and the shape and atoms relaxed, the pressure changes by +1.83 and −1.68 GPa, which is a bulk modulus of 87.6 GPa. Each 1% of volume changes a by 0.31% and c by 0.37%.", "The r²SCAN gap changes by +13 meV when squeezed and by −13 meV when stretched, so dE/d ln V is −0.65 eV and dE/dP is 7.5 meV per GPa.", "The least direct gap changes by +15 meV when squeezed and by −15 meV when stretched, so its dE/d ln V is −0.75 eV and its dE/dP is 8.6 meV per GPa.", "A slope of under 1 eV in the volume is within the method's error, so even its sign is unsure."]}, "run_times": {"this_property": ["r²SCAN relaxation in a fixed cell, 7 runs (27 atoms, 196 k-points): from 9 s (1 step) to 23 s (6 steps) on 16 vCPUs (AMD EPYC), summing to 91 s.", "r²SCAN single point with band energies, 3 runs (27 atoms, 49 k-points, bands at 39 k-points): 7 to 8 s each on 16 vCPUs (AMD EPYC), summing to 22 s.", "Together these used 30 vCPU-minutes."]}}